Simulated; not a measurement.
{"formula": "Zr2PdGa", "space_group": "P4/mmm", "property": "optical response and colour of a metal", "method": {"name": "r²SCAN", "program": "dft", "known_error": "In our tests on 21 metals, its reflectance near 633 nm missed the measured one by 4 percentage points in the median, but by 19 to 28 in copper, TiN and AuAl₂, and in an earlier test by 38 in VN."}, "notes": ["The spectrum is that of independent particles, without local fields or spin–orbit coupling. The free electrons' damping isn't calculated, but taken as 0.1 eV. The transitions between bands are smeared by 0.1 eV, and their lifetimes, which would smooth peaks and dips, are left out.", "A reflectance is a flat surface's at normal incidence, and the colour is that of its mirror reflection in daylight. They and ε are means over polarisations. The film is free-standing and has that mean ε, and the sunlight is AM1.5G. The sphere is far smaller than the wavelength, and a value for a range is a mean over photon energy. The dip is the lowest clear local minimum from 390 to 750 nm, and its place is only rough.", "The lowest plasmon is taken as the first energy at which ε₁ rises through zero with an ε₂ under 2, or under 5 if that zero is sharp. The strongest peak of energy loss can lie far higher. Over 8 eV ε₁ often grazes zero, so the plasmon can be many eV wide, and another zero could have counted. Its energy hasn't been tested against measurement."], "structure": {"cell": {"a": 4.32, "c": 3.947}, "sites": [["Zr", "2e", 0, 0.5, 0.5], ["Pd", "1a", 0, 0, 0], ["Ga", "1c", 0.5, 0.5, 0]], "relaxed_in": "r²SCAN", "starting_structure": "a calculated one from the Alexandria database"}, "values": {"unscreened_plasma_energy_of_free_electrons_eV": 5.39, "least_unscreened_plasma_energy_over_polarisations_eV": 4.36, "polarisation_of_plasmon_and_onset": "across c", "lowest_plasmon_eV": 15.02, "interband_onset_eV": null, "reflectance_percent": {"450 nm": 40, "550 nm": 54, "633 nm": 62, "650 nm": 63}, "permittivity_at_633_nm": {"ε1": -8.7, "ε2": 13}, "dip_in_reflectance": {"wavelength_nm": 430, "reflectance_percent": 39}, "interband_ε2": {"0.5 eV": 82, "0.75 eV": 66, "1 eV": 42, "1.25 eV": 29, "1.5 eV": 19, "2 eV": 12, "3 eV": 10, "5 eV": 8.5}, "plasmonic_quality_−ε1/ε2_at_633_nm": 0.66, "colour_CIELAB": {"L*": 79, "a*": 2, "b*": 15, "C*": 15}, "sunlight_absorbed_by_an_opaque_piece_percent": 35, "daylight_through_a_10_nm_film_percent": 37, "width_of_hyperbolic_range_eV": 0.0, "absorption_of_a_small_sphere_in_water_um2_per_um3": {"400 to 700 nm": 22, "700 to 1350 nm": 4.4}, "mean_interband_ε2_from_800_to_2500_nm": 46}, "ground_state": {"method": "r²SCAN", "program": "dft", "energy_above_hull_meV_per_atom": 119, "magnetic_order": "none"}, "notes_on_the_results": {"notes": ["The free electrons' plasma energy is 5.39 eV (5.8 across c and 4.4 along c). The plasmon is given for light polarised across c, where the crystal conducts best. That polarisation's ε₁ first rises through zero at 2.73 eV, but with an ε₂ of 9.1 that is too damped to count as a plasmon. The lowest zero that is sharp, or has little loss, is the plasmon at 15.02 eV.", "Up to 8 eV, the mean ε₂ of the transitions between bands has a local peak of 13 at 4.0 eV. For light polarised across c, the ε₂ of the transitions between bands is already over 1 at 0.3 eV, the lowest energy that is looked at, so no onset is given. A clear window, in which it stays under 1 just above the plasmon, is looked for only where the plasmon lies under 5 eV.", "At 633 nm, by axis, ε is −11 + 14i across c and −3.4 + 11i along c. Depending on the polarisation, it reflects 68% across c and 51% along c, a contrast of 16 points by the unrounded values.", "The absorption of a small sphere of it in water has no strong, clear peak between 0.5 and 5 eV, but rises to 55 μm² per μm³ by 5 eV. The sphere's plasmon needs ε₁ near −3.5 and a small ε₂.", "From 4.62 eV to 6.50 eV, ε₁ is negative for one polarisation and positive for another, and that is the widest of several such stretches. But to count as hyperbolic it has to be larger in size than ε₂ in both, and no such range is 0.05 eV wide. Within that stretch it comes nearest at 5.36 eV, where ε is −2.0 + 9.3i across c and 2.8 + 7.5i along c."]}, "run_times": {"this_property": ["r²SCAN single point with independent-particle optics (4 atoms, 784 k-points, 392-point k-mesh for the optics, 68 bands, k·p interpolation between the k-points): 31 s on 4 vCPUs (Intel Xeon)."]}}